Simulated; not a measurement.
{"defect": "a vacancy of O", "passivant": "H", "place": "0.1 Å into the In₀.₅Ga₀.₅As from interface 1, the upper cation-terminated (001) face of In₀.₅Ga₀.₅As under Al₂O₃", "stack": "Al₂O₃ on cation-terminated In₀.₅Ga₀.₅As(001)", "series": ["the passivants of one O vacancy (at O106, a vacancy of O) in a stack of Al₂O₃ on cation-terminated In₀.₅Ga₀.₅As(001), by the passivant"], "model": "The clean cell has 262 atoms and is 11.8 × 11.7 Å in the plane. It repeats 19 Å of In₀.₅Ga₀.₅As and 13 Å of amorphous Al₂O₃, with no vacuum. The cell is a periodic stack of 19 Å of In₀.₅Ga₀.₅As(001), at its own r²SCAN lattice in the plane, and 13 Å of amorphous Al₂O₃, of about 3.2 g/cm³. The alloy is ordered, with In and Ga in alternate planes that are normal to the interface. The channel's two faces have 19 In–O, 14 Ga–O and 2 Ga–H bonds. The film has just enough oxygen to close every shell. The learned potentials NEP89 and PET-MAD melted the film and cooled it over about 140 ps, with restraints that kept the faces' chosen bonds, the layers and a small dipole, and kept it from crystallising. It was chosen from several such quenches for a clean gap and a weak field in the channel, in r²SCAN. r²SCAN made and undid 12 defects in it, to let it settle, and relaxed its atoms and its period. A real interface has many local structures, and this is only one model. The disorder of so small a cell leaves a built-in field of about 0.5 V/nm in the film, in HSE06, which shifts its levels with depth.", "method": "Plane-wave PAW DFT in our DFT code, with waves that fade out about a cutoff of 510 eV and end at 561, the one k-point (¼, ¼, ¼) and 0.01 eV of Gaussian smearing. The meta-GGA r²SCAN and the screened hybrid HSE06 each relaxed all the atoms, at a fixed lattice. The learned potential PET-MAD, which knows no charge, relaxed 52 starts of the bare defect and 94 with the passivant, and proposed their forms. Rough neutral single points, and then the relaxed states' orbitals, suggested which charges could be stable with the Fermi level between about -1.6 and 2.5 eV on HSE06's scale below. No charge past ±4 was tried, nor past ±2 in a cell that differs from the clean one only by an O atom or an added H. r²SCAN relaxed the likeliest forms, and any that were built by rule, with the charge +2, +1, 0, −1 or −2 when bare and +3, +2, +1, 0 or −1 with the passivant. In each charge that the bare defect or the passivated one held, it also relaxed any new form among the lowest two that another learned potential found from those forms and 32 or more distortions. For the bare and the passivated defect that search had two rounds, whose starts and forms are counted together, repeats included. The second had more and other distortions, and handed up to twice as many forms to r²SCAN. HSE06 relaxed the lowest of them, and further starts. Each charge's lowest state was then solved again with a free spin and a search for lower electronic states. A charge counts only if it stays at the defect, and its periodic images are removed by this study's own solution of Komsa and Pasquarello's model for layered dielectrics. The single points are only of the charges that HSE06 holds. So small a cell can't show a shallow level. A layer's band edges are calculated apart, in the same functional on a k-mesh, and lined up by the potential at its inner atoms. They are the bulk material's, and lack a thin layer's confinement, though a monolayer's are those of the lone sheet. A crystal's have r²SCAN's shift from spin–orbit coupling, which nothing else has, and a glass's lie in the tails of its bands. No energy has vibrations or temperature.", "known_errors": "Against 10 measured activation energies of H₂'s reaction with dangling bonds and of the H's loss, with zero-point terms, HSE06 was 0.35 eV off on average (16% of their size). That missed our marks, but beat predicting no change between like cases. The others' mean misses were: HISS 0.36 eV (17%), r²SCAN 0.39 eV (18%). At the Si and Ge of a channel, its barriers counted from H₂ in the gas were on average 0.33 eV too low (21%), and its energies to free an H atom 0.48 eV too high (18%). Some of the measured barriers count from H₂ dissolved in the oxide, which could move that first error by 0.1 eV (6%) either way. Those are all in Si, SiGe, SiC or SiO₂, and no other material's, passivant's or step's energy was checked. r²SCAN's anharmonic X–H stretches were on average 2.6% from 12 measured ones, some of them on free surfaces. That failed our check, as it did no better between like cases than predicting no change. Against 10 measured levels of dangling bonds at Si and SiC under SiO₂, HSE06 was 0.58 eV off on average (28% of the gap). That failed our check, as it did no better between like cases than predicting no change. On Si its +1/0 levels were on average 0.31 eV too low (28%), and its 0/−1 levels 0.13 eV too high (12%). On SiC those of a C adatom over a second-layer C, which may not be the measured centre, were 2.01 eV too high (62%). Against 46 measured levels of main-group defects in bulk crystals, placed in the middle of such stacks' channels, HSE06 gave a value for 43, and was 0.13 eV off on average (7% of the gap). That missed our marks, but beat predicting no change between like cases. Against 24 measured levels of transition metals placed likewise, HSE06 was 0.18 eV off on average (13% of the gap). That passed our check. Against 9 measured levels in insulators, which are less surely assigned, HSE06 gave a value for 7, and was 0.54 eV off on average (8% of the insulator's calculated gap), mostly too low. That missed our marks, but beat predicting no change between like cases. Against 36 measured valence offsets at insulators, HSE06 was 0.73 eV off on average (36% of their size), mostly too low. That missed our marks, but beat predicting no change between like cases. HSE06's isotropic hyperfine couplings were a median of 22% from 9 measured ones. That missed our marks, but beat predicting no change between like cases. This stack's HSE06 barrier for holes from In₀.₅Ga₀.₅As into amorphous Al₂O₃, as a mean over its interfaces, is 0.50 eV (19%) under one laboratory's measurement. This stack's HSE06 barrier for electrons from the valence edge of In₀.₅Ga₀.₅As into amorphous Al₂O₃, as a mean over its interfaces, is 0.08 eV (2%) under the median of 2 laboratories' measurements. A 4×4 k-mesh moved r²SCAN's formation energies of seven defects by up to 0.03 eV (about 1%) in a stack on Si that is 12 Å wide, and a Si vacancy's by 0.18 eV (about 5%) in one of 11 Å. The search for forms had one round unless the method says two, and it can miss a lower one, above all in a glass. After one round, a harder search put some charge over 0.1 eV lower in r²SCAN in 18 of 70 random defects, by 0.55 eV on average (19% of those formation energies) and up to 1.3. After two, a third round did so in 8 of 50 others, by 0.47 eV on average (23% of those formation energies) and up to 1.0. A state with fewer than two unpaired electrons had our DFT code's light search for lower electronic states, and its standard one lowered none of 180 such states. In 139 defects, VASP's r²SCAN levels on the same structures differed by 0.02 eV on average (0.8% of the first layer's HSE06 gap). In 73 cases drawn at random, a wider search from another seed found a passivated form over 0.1 eV lower in r²SCAN for 21, by up to 3.44 eV (74% of its binding energy). In 69 cases, VASP's r²SCAN binding energy on the same structures differed by 0.03 eV on average (0.5%).", "notes": ["In HSE06's charge +3 the passivant has left the vacancy's neighbours, and bonds only to O235. That charge's energies and levels are those of the open vacancy with the passivant beside it.", "In HSE06's charge +1 the passivant has left the vacancy's neighbours, and bonds only to O235. That charge's energies and levels are those of the open vacancy with the passivant beside it.", "In HSE06's charge 0 the passivant has left the vacancy's neighbours, and bonds only to O116. That charge's energies and levels are those of the open vacancy with the passivant beside it.", "In HSE06's charge −1 the passivant has left the vacancy's neighbours, and bonds only to O116. That charge's energies and levels are those of the open vacancy with the passivant beside it.", "The lone interstitial: In HSE06's charge +1 it brings the new bonds O132–H263, Al143–O184, Al218–O228 and Al218–O254.", "At a level outside the gap of In₀.₅Ga₀.₅As, one of the two charges would in time give its carrier to those bands. It stays at the defect here, since this thin cell's gap is wider or its own atoms hold it.", "With the passivant: In HSE06's charge +3 the stack has rebonded well beyond the defect, and an atom over 5 Å away has moved by over 1 Å. Its energy and levels include that rearrangement.", "With the passivant: The defect may have further levels in its own layer's wider gap, since a charge whose orbital lies in the bands of In₀.₅Ga₀.₅As can't be kept on it here.", "The interstitial H that some binding energies count from isn't at the named place in every charge. In HSE06 its charge +1 lies 6.0 Å into the amorphous Al₂O₃."], "conventions": "Edges, levels and orbitals count from each functional's own valence edge of In₀.₅Ga₀.₅As, where that layer comes nearest to the bare defect, though a lone interstitial inside that layer counts from the edge at its own place. A built-in field makes that edge vary with depth, which moves any energy that changes the charge. A binding energy is what it takes to remove the passivant, and a reaction energy is negative where passivation gives energy off. An energy at an edge or at mid-gap has the Fermi level there in In₀.₅Ga₀.₅As, and each defect in its lowest held charge. Atoms keep their numbers in the clean stack, added ones follow those, and z runs across the layers. Each near atom is at its periodic image nearest the defect, so a bond may cross the cell's edge. An IAO charge is an atom's charge in our DFT code's intrinsic atomic orbitals.", "band_edges_eV": {"HSE06": {"In₀.₅Ga₀.₅As": {"valence": 0.0, "conduction": 0.52}, "amorphous Al₂O₃": {"valence": -2.36, "conduction": 3.08}}, "HISS": {"In₀.₅Ga₀.₅As": {"valence": 0.0, "conduction": 0.84}, "amorphous Al₂O₃": {"valence": -2.87, "conduction": 3.64}}, "TASK": {"In₀.₅Ga₀.₅As": {"valence": 0.0, "conduction": 0.83}, "amorphous Al₂O₃": {"valence": -1.89, "conduction": 4.22}}, "r²SCAN": {"In₀.₅Ga₀.₅As": {"valence": 0.0, "conduction": 0.19}, "amorphous Al₂O₃": {"valence": -1.74, "conduction": 2.63}}, "G₀W₀ from HSE06, in the bulk crystal, on HSE06's scale, with no like correction to the defect's levels": {"known_error": "G₀W₀'s edges aren't shown to be better than the hybrids'. It has no vertex terms or vibrations, its gap of Si is 1.41 eV, or 26% over the 1.12 measured at room temperature, and a start from r²SCAN made seven crystals' gaps 6 to 15% narrower.", "In₀.₅Ga₀.₅As": {"valence": -0.53, "conduction": 0.14}}}, "binding_energy_eV": {"against a free H atom": {"with both in charge +1": {"HSE06": 3.03, "HISS": 3.14}, "with both in charge 0": {"HSE06": 1.5, "HISS": 1.52, "r²SCAN": 1.44}, "with both in charge −1": {"HSE06": 3.35, "HISS": 3.54, "r²SCAN": 3.24}, "at the valence edge": {"HSE06": 2.7, "HISS": 2.87, "r²SCAN": 2.45}, "at mid-gap": {"HSE06": 2.44, "HISS": 2.46, "r²SCAN": 2.36}, "at the conduction edge": {"HSE06": 2.18, "HISS": 2.04, "r²SCAN": 2.26}}}, "reaction_energy_at_mid-gap_eV": {"exchanging atoms with H₂ molecules": {"HISS": -0.19, "r²SCAN": -0.02}}, "effect on the gap of In₀.₅Ga₀.₅As": {"bare, it is neutral across the gap; with the passivant, it has the charge +1 across the gap, as a fixed charge or an ionised donor, but in charge +1 the passivant has left the vacancy": ["HSE06", "HISS", "TASK", "r²SCAN"]}, "lowest_held_charges_as_the_Fermi_level_rises_through_that_gap": {"bare": {"HSE06": ["0"], "HISS": ["0"], "TASK": ["0"], "r²SCAN": ["0"]}, "passivated": {"HSE06": ["+1"], "HISS": ["+1"], "TASK": ["+1"], "r²SCAN": ["+1"]}}, "charge_transition_levels_eV": {"bare": {"+2/+1, which are never the lowest together in HSE06": {"HSE06": -0.18, "HISS": 0.02, "TASK": -0.48}, "+2/0": {"HSE06": -0.26, "HISS": -0.13, "TASK": -0.5, "r²SCAN": -0.49}, "+1/0, which are never the lowest together in HSE06": {"HSE06": -0.33, "HISS": -0.27, "TASK": -0.53}, "0/−1, which are never the lowest together in HSE06": {"HSE06": 2.84, "HISS": 3.2, "TASK": 3.03, "r²SCAN": 2.59}, "0/−2": {"HSE06": 2.01, "HISS": 2.33, "TASK": 2.06, "r²SCAN": 1.76}, "−1/−2, which are never the lowest together in HSE06": {"HSE06": 1.18, "HISS": 1.46, "TASK": 1.09, "r²SCAN": 0.94}}, "passivated": {"+1/0, which are never the lowest together in HSE06": {"HISS": 1.35, "TASK": 1.19}, "+1/−1": {"HSE06": 1.09, "HISS": 1.27, "TASK": 1.14, "r²SCAN": 0.9}, "0/−1, which are never the lowest together in HSE06": {"HSE06": 0.99, "HISS": 1.19, "TASK": 1.08, "r²SCAN": 0.79}}}, "agreement_of_the_functionals": {"spread_of_the_binding_energy_at_mid-gap": "0.10 eV, or 4% of HSE06's binding energy", "all_give_the_reaction_with_the_elements_one_sign": true}, "bare_at_mid-gap_in_HSE06": [{"charge": "0", "net_spin_moment_mu_B": 0, "atoms": [{"atom": "Al177", "bonds_angstrom": {"O235": 1.756, "O149": 1.792, "O173": 1.823, "O116": 1.865}, "bond_angles_degrees": [104.0, 107.6, 108.5, 111.3, 112.4, 112.9], "iao_charge": 1.32, "iao_charge_in_the_clean_stack": 1.35}, {"atom": "Ga104", "bonds_angstrom": {"O116": 1.964, "As95": 2.439, "As96": 2.629, "In103": 2.658}, "bond_angles_degrees": [90.0, 92.0, 111.1, 118.0, 119.3, 127.9], "iao_charge": 0.27, "iao_charge_in_the_clean_stack": 0.61}, {"atom": "In103", "bonds_angstrom": {"O115": 2.137, "Ga104": 2.658, "As93": 2.69, "As92": 2.722}, "bond_angles_degrees": [100.7, 101.2, 107.2, 109.8, 114.8, 121.4], "iao_charge": 0.43, "iao_charge_in_the_clean_stack": 0.8}, {"atom": "In99", "bonds_angstrom": {"O105": 2.091, "O111": 2.201, "As89": 2.592, "As96": 2.745}, "bond_angles_degrees": [87.2, 95.4, 104.3, 110.6, 112.8, 142.1], "iao_charge": 0.84, "iao_charge_in_the_clean_stack": 0.95}, {"atom": "O184", "bonds_angstrom": {"Al202": 1.703, "Al207": 1.795, "Al143": 2.068}, "bond_angles_degrees": [87.8, 124.8, 133.3], "iao_charge": -0.91, "iao_charge_in_the_clean_stack": -0.9}, {"atom": "Al130", "bonds_angstrom": {"O139": 1.743, "O176": 1.768, "O229": 1.789, "O182": 1.877}, "bond_angles_degrees": [95.2, 100.2, 101.7, 108.5, 125.0, 129.0], "iao_charge": 1.39, "iao_charge_in_the_clean_stack": 1.35}, {"atom": "O167", "bonds_angstrom": {"Al241": 1.783, "Al138": 1.888, "In101": 2.315}, "bond_angles_degrees": [99.6, 111.8, 133.8], "iao_charge": -0.87, "iao_charge_in_the_clean_stack": -0.89}, {"atom": "O149", "bonds_angstrom": {"Al177": 1.792, "Al138": 1.839, "Al233": 1.967}, "bond_angles_degrees": [114.4, 116.5, 124.6], "iao_charge": -0.89, "iao_charge_in_the_clean_stack": -0.9}], "distances_across_the_defect_angstrom": {"Ga104–In103": 2.66, "Al177–Ga104": 3.23, "Al177–In103": 4.09}, "new_bonds_angstrom": {"In101–O167": 2.32, "In103–Ga104": 2.66, "Al143–O184": 2.07, "O149–Al177": 1.79, "O209–Al233": 2.03}, "broken_bonds_angstrom": {"In99–O184": 2.82, "Al130–O167": 2.78, "O149–Al241": 3.04, "O167–Al210": 2.34, "O176–Al252": 3.02}, "largest_move_of_a_host_atom_angstrom": {"within 5 Å": 1.08, "beyond": 0.94}, "included_correction_for_periodic_images_eV": -0.08}], "passivated_in_HSE06": [{"charge": "+3", "net_spin_moment_mu_B": 0, "atoms": [{"atom": "H263", "bonds_angstrom": {"O235": 0.965}, "iao_charge": 0.4}, {"atom": "In101", "bonds_angstrom": {"O108": 2.172, "O113": 2.29, "As90": 2.621, "As95": 2.765}, "bond_angles_degrees": [90.7, 92.1, 94.7, 118.9, 127.8, 133.9], "iao_charge": 0.85, "iao_charge_in_the_clean_stack": 0.93}, {"atom": "O235", "bonds_angstrom": {"H263": 0.965, "Al180": 1.921, "Al177": 1.942}, "bond_angles_degrees": [105.7, 108.5, 144.3], "iao_charge": -0.77, "iao_charge_in_the_clean_stack": -0.89}, {"atom": "O110", "bonds_angstrom": {"Al248": 1.751, "Ga98": 1.918, "In103": 2.268}, "bond_angles_degrees": [83.9, 123.4, 129.8], "iao_charge": -0.84, "iao_charge_in_the_clean_stack": -0.84}, {"atom": "Al210", "bonds_angstrom": {"O217": 1.789, "O113": 1.802, "O176": 1.821, "O167": 1.99, "O134": 2.052}, "iao_charge": 1.32, "iao_charge_in_the_clean_stack": 1.27}, {"atom": "Al130", "bonds_angstrom": {"O139": 1.748, "O229": 1.791, "O176": 1.833, "O182": 1.881}, "bond_angles_degrees": [98.9, 99.4, 103.3, 109.3, 123.1, 124.8], "iao_charge": 1.4, "iao_charge_in_the_clean_stack": 1.35}, {"atom": "O167", "bonds_angstrom": {"Al241": 1.763, "Al138": 1.86, "Al210": 1.99}, "bond_angles_degrees": [87.9, 115.3, 150.2], "iao_charge": -0.91, "iao_charge_in_the_clean_stack": -0.89}, {"atom": "O149", "bonds_angstrom": {"Al177": 1.767, "Al138": 1.834, "Al233": 1.966}, "bond_angles_degrees": [109.2, 109.2, 137.8], "iao_charge": -0.89, "iao_charge_in_the_clean_stack": -0.9}], "new_bonds_angstrom": {"In103–O110": 2.27, "O149–Al177": 1.77, "Al177–O209": 2.25, "O209–Al233": 2.16, "O235–H263": 0.96}, "broken_bonds_angstrom": {"In101–O235": 3.26, "O110–Al210": 3.37, "Al130–O167": 2.59, "O149–Al241": 2.99, "O176–Al252": 3.1}, "largest_move_of_a_host_atom_angstrom": {"within 5 Å": 1.08, "beyond": 1.07}, "included_correction_for_periodic_images_eV": 0.5}, {"charge": "+1", "net_spin_moment_mu_B": 0, "atoms": [{"atom": "H263", "bonds_angstrom": {"O235": 0.966}, "iao_charge": 0.4}, {"atom": "In99", "bonds_angstrom": {"O105": 2.093, "O111": 2.203, "As89": 2.586, "As96": 2.76}, "bond_angles_degrees": [86.4, 94.7, 103.7, 111.6, 112.4, 143.2], "iao_charge": 0.85, "iao_charge_in_the_clean_stack": 0.95}, {"atom": "O184", "bonds_angstrom": {"Al202": 1.712, "Al207": 1.805, "Al143": 2.04}, "bond_angles_degrees": [87.9, 124.1, 133.5], "iao_charge": -0.9, "iao_charge_in_the_clean_stack": -0.9}, {"atom": "In101", "bonds_angstrom": {"O108": 2.225, "O113": 2.279, "As90": 2.636, "As95": 2.756}, "bond_angles_degrees": [89.2, 92.8, 93.8, 123.5, 124.3, 132.4], "iao_charge": 0.85, "iao_charge_in_the_clean_stack": 0.93}, {"atom": "O235", "bonds_angstrom": {"H263": 0.966, "Al177": 1.885, "Al180": 1.916}, "bond_angles_degrees": [108.5, 109.7, 141.7], "iao_charge": -0.77, "iao_charge_in_the_clean_stack": -0.89}, {"atom": "Al130", "bonds_angstrom": {"O139": 1.74, "O176": 1.772, "O229": 1.792, "O182": 1.884}, "bond_angles_degrees": [97.8, 98.5, 103.0, 107.6, 123.1, 129.6], "iao_charge": 1.39, "iao_charge_in_the_clean_stack": 1.35}, {"atom": "O167", "bonds_angstrom": {"Al241": 1.762, "Al138": 1.875, "Al210": 2.058}, "bond_angles_degrees": [91.3, 113.5, 149.4], "iao_charge": -0.9, "iao_charge_in_the_clean_stack": -0.89}, {"atom": "O149", "bonds_angstrom": {"Al177": 1.761, "Al138": 1.845, "Al233": 2.031}, "bond_angles_degrees": [110.0, 110.9, 135.6], "iao_charge": -0.88, "iao_charge_in_the_clean_stack": -0.9}], "new_bonds_angstrom": {"In103–Ga104": 2.68, "Al143–O184": 2.04, "O149–Al177": 1.76, "O209–Al233": 2.05, "O235–H263": 0.97}, "broken_bonds_angstrom": {"In99–O184": 2.78, "In101–O235": 3.3, "Al130–O167": 2.6, "O149–Al241": 3.02, "O176–Al252": 2.95}, "largest_move_of_a_host_atom_angstrom": {"within 5 Å": 1.08, "beyond": 0.74}, "included_correction_for_periodic_images_eV": 0.03, "near_atoms_angstrom": {"O116": [0.35, -0.67, 0.71], "Ga104": [0.25, -1.84, -0.86], "As95": [-0.73, -0.02, -2.17], "Al177": [-0.91, -0.92, 2.01], "Al246": [1.96, -0.14, 1.5], "In101": [-2.03, 1.76, -0.52], "O108": [-0.16, 2.84, 0.03], "O235": [-2.66, -0.91, 1.3], "O256": [1.25, 1.45, 2.45], "Al241": [0.09, 2.63, 1.77], "H263": [-2.74, -1.6, 0.63], "O209": [1.37, -1.15, 2.93], "O149": [-0.94, 0.26, 3.32], "O167": [-1.63, 2.41, 2.08], "O162": [3.21, -1.45, 1.26], "O109": [3.36, 1.02, 1.3], "O173": [-0.9, -2.57, 2.72], "O113": [-3.81, 1.53, 0.88], "Al233": [0.91, 0.43, 4.14], "As96": [2.15, -3.28, -1.91], "Al138": [-2.0, 1.7, 3.78], "Al180": [-4.35, -0.03, 1.49], "Al207": [2.81, -2.39, 2.8], "O182": [0.51, 4.16, 2.69], "Al210": [-3.57, 3.08, 1.89], "As90": [-3.68, 2.53, -2.43], "Al143": [4.85, -2.15, 1.09], "O184": [3.76, -3.65, 1.92], "O139": [-1.42, 3.39, 4.46], "Al130": [4.66, 3.3], "O105": [5.15, -2.96, -0.43], "O176": [-2.75, 4.69, 2.44], "In99": [4.09, -4.75, -0.61], "O229": [-1.12, -5.35, 3.76], "Al202": [4.18, -5.18, 2.59], "O111": [4.43, 5.67, 1.12], "As89": [5.52, 5.59, -2.24]}}, {"charge": "0", "net_spin_moment_mu_B": 1, "atoms": [{"atom": "H263", "bonds_angstrom": {"O116": 0.974}, "iao_charge": 0.36}, {"atom": "In101", "bonds_angstrom": {"O113": 2.262, "As90": 2.712}, "bond_angles_degrees": [88.6], "iao_charge": 0.63, "iao_charge_in_the_clean_stack": 0.93}, {"atom": "As95", "bonds_angstrom": {"Ga104": 2.424, "Ga86": 2.466, "In87": 2.658}, "bond_angles_degrees": [83.3, 110.0, 114.1], "iao_charge": -0.22, "iao_charge_in_the_clean_stack": -0.19}, {"atom": "In99", "bonds_angstrom": {"O105": 2.094, "O111": 2.151, "As89": 2.574, "As96": 2.744}, "bond_angles_degrees": [86.4, 100.7, 104.7, 108.9, 110.1, 143.1], "iao_charge": 0.86, "iao_charge_in_the_clean_stack": 0.95}, {"atom": "O184", "bonds_angstrom": {"Al202": 1.708, "Al207": 1.798, "Al143": 2.003}, "bond_angles_degrees": [88.7, 125.6, 132.5], "iao_charge": -0.91, "iao_charge_in_the_clean_stack": -0.9}, {"atom": "O108", "bonds_angstrom": {"Al241": 1.699, "Ga102": 1.814}, "bond_angles_degrees": [132.4], "iao_charge": -0.88, "iao_charge_in_the_clean_stack": -0.81}, {"atom": "Ga104", "bonds_angstrom": {"As95": 2.424, "As96": 2.435, "In103": 2.631}, "bond_angles_degrees": [106.5, 114.3, 132.0], "iao_charge": 0.12, "iao_charge_in_the_clean_stack": 0.61}, {"atom": "O116", "bonds_angstrom": {"H263": 0.974, "Al246": 1.894, "Al177": 1.914}, "bond_angles_degrees": [115.1, 118.5, 121.8], "iao_charge": -0.77, "iao_charge_in_the_clean_stack": -0.85}], "new_bonds_angstrom": {"In103–Ga104": 2.63, "O116–H263": 0.97, "Al143–O184": 2.0, "O149–Al177": 1.77, "O209–Al233": 2.1}, "broken_bonds_angstrom": {"As95–In101": 3.09, "In99–O184": 2.93, "In101–O108": 2.98, "Ga104–O116": 3.04, "O149–Al241": 3.04, "O167–Al210": 2.45, "O176–Al252": 2.77}, "largest_move_of_a_host_atom_angstrom": {"within 5 Å": 1.28, "beyond": 1.08}, "hirshfeld_spins": {"In101": 0.36, "As90": 0.12, "As95": 0.07}, "hyperfine_couplings_MHz": [{"atom": "In101", "isotope": "In-115", "isotropic": 8494.8, "principal_values": [8447.1, 8461.0, 8576.3]}, {"atom": "As90", "isotope": "As-75", "isotropic": 298.6, "principal_values": [254.1, 258.3, 383.5]}, {"atom": "As95", "isotope": "As-75", "isotropic": 341.8, "principal_values": [320.1, 324.3, 380.8]}, {"atom": "O108", "isotope": "O-17", "isotropic": -34.1, "principal_values": [-44.2, -29.1, -29.0]}], "localised_orbitals": [{"eV": 0.44, "spin": "up", "filling": 1.0, "share_on_the_near_atoms": 0.56, "largest_shares": {"In101": 0.29, "As90": 0.11, "As95": 0.1}}, {"eV": 1.32, "spin": "down", "filling": 0.0, "share_on_the_near_atoms": 0.46, "largest_shares": {"In101": 0.26, "As90": 0.1, "As95": 0.05}}], "included_correction_for_periodic_images_eV": -0.03}, {"charge": "−1", "net_spin_moment_mu_B": 0, "atoms": [{"atom": "H263", "bonds_angstrom": {"O116": 0.974}, "iao_charge": 0.37}, {"atom": "As95", "bonds_angstrom": {"Ga104": 2.397, "Ga86": 2.446, "In87": 2.641}, "bond_angles_degrees": [83.3, 110.1, 114.4], "iao_charge": -0.23, "iao_charge_in_the_clean_stack": -0.19}, {"atom": "In101", "bonds_angstrom": {"As90": 2.819}, "iao_charge": 0.39, "iao_charge_in_the_clean_stack": 0.93}, {"atom": "In99", "bonds_angstrom": {"O105": 2.108, "O111": 2.161, "As89": 2.575, "As96": 2.74}, "bond_angles_degrees": [86.4, 101.2, 105.0, 107.6, 108.7, 144.3], "iao_charge": 0.84, "iao_charge_in_the_clean_stack": 0.95}, {"atom": "O184", "bonds_angstrom": {"Al202": 1.704, "Al207": 1.793, "Al143": 1.994}, "bond_angles_degrees": [89.1, 126.9, 131.4], "iao_charge": -0.91, "iao_charge_in_the_clean_stack": -0.9}, {"atom": "O108", "bonds_angstrom": {"Al241": 1.685, "Ga102": 1.792}, "bond_angles_degrees": [144.7], "iao_charge": -0.88, "iao_charge_in_the_clean_stack": -0.81}, {"atom": "O113", "bonds_angstrom": {"Al180": 1.765, "Al210": 1.785}, "bond_angles_degrees": [135.3], "iao_charge": -0.92, "iao_charge_in_the_clean_stack": -0.89}, {"atom": "O235", "bonds_angstrom": {"Al177": 1.716, "Al180": 1.755}, "bond_angles_degrees": [146.7], "iao_charge": -0.94, "iao_charge_in_the_clean_stack": -0.89}], "new_bonds_angstrom": {"In103–Ga104": 2.64, "O116–H263": 0.97, "Al143–O184": 1.99, "O149–Al177": 1.78, "O209–Al233": 2.08}, "broken_bonds_angstrom": {"As95–In101": 3.19, "In99–O184": 2.99, "In101–O108": 3.02, "In101–O113": 2.5, "In101–O235": 2.89, "Ga104–O116": 3.12, "O149–Al241": 3.11, "O167–Al210": 2.63, "O176–Al252": 2.74}, "largest_move_of_a_host_atom_angstrom": {"within 5 Å": 1.3, "beyond": 1.4}, "localised_orbitals": [{"eV": 0.65, "spin": "both", "filling": 1.0, "share_on_the_near_atoms": 0.53, "largest_shares": {"In101": 0.3, "As90": 0.14, "As95": 0.07}}], "included_correction_for_periodic_images_eV": -0.01}], "hydrogen's_vibrations_in_r²SCAN": {"charge": "+1", "stretches_with_only_that_bond's_atoms_moving_per_cm": [{"bond": "O235–H263", "length_angstrom": 0.971, "with_H": {"harmonic": 3645, "anharmonic_fundamental": 3441}, "with_D": {"harmonic": 2654, "anharmonic_fundamental": 2546}}], "harmonic_modes_of_its_H_with_all_other_atoms_held_per_cm": [346, 999, 3541], "their_zero_point_energy_eV": {"H": 0.303, "D": 0.214}}, "higher_forms_with_the_passivant": {"charge +3": {"HSE06": [{"eV_higher": 0.21, "net_spin_moment_mu_B": 0, "new_bonds_angstrom": {"In103–O110": 2.16, "O115–H263": 0.96, "O149–Al177": 1.79, "O209–Al233": 2.12}, "broken_bonds_angstrom": {"In103–O115": 2.8, "O110–Al210": 3.38, "Al130–O167": 2.62, "O149–Al241": 2.93, "O176–Al252": 3.13}}], "r²SCAN": [{"eV_higher": 0.18, "net_spin_moment_mu_B": 0, "new_bonds_angstrom": {"In103–O110": 2.18, "O115–H263": 0.97, "O149–Al177": 1.79, "O209–Al233": 2.12}, "broken_bonds_angstrom": {"In103–O115": 2.76, "O110–Al210": 3.36, "Al130–O167": 2.66, "O149–Al241": 2.95, "O176–Al252": 3.12}}, {"eV_higher": 0.97, "net_spin_moment_mu_B": 0, "new_bonds_angstrom": {"In101–O167": 2.4, "In103–O110": 2.26, "O149–Al177": 1.76, "O173–H263": 0.97}, "broken_bonds_angstrom": {"O110–Al210": 3.45, "Al130–O167": 2.76, "O149–Al241": 3.13, "O165–Al213": 2.58, "O167–Al210": 2.43, "O176–Al252": 3.18}}]}, "charge +1": {"HSE06": [{"net_spin_moment_mu_B": 0, "new_bonds_angstrom": {"In101–O167": 2.29, "In103–H263": 1.86, "Ga104–H263": 1.71, "Al143–O184": 2.07, "O149–Al177": 1.79, "O209–Al233": 2.04}, "broken_bonds_angstrom": {"In99–O184": 2.74, "Al130–O167": 2.78, "O149–Al241": 3.02, "O167–Al210": 2.32, "O176–Al252": 3.0}}], "r²SCAN": [{"eV_higher": 0.04, "net_spin_moment_mu_B": 0, "new_bonds_angstrom": {"In101–O167": 2.3, "In103–H263": 1.86, "Ga104–H263": 1.7, "Al143–O184": 2.08, "O149–Al177": 1.79, "O209–Al233": 2.05}, "broken_bonds_angstrom": {"In99–O184": 2.72, "Al130–O167": 2.78, "O149–Al241": 3.02, "O167–Al210": 2.32, "O176–Al252": 2.98}}, {"eV_higher": 0.07, "net_spin_moment_mu_B": 0, "new_bonds_angstrom": {"In101–O167": 2.29, "In103–Ga104": 2.62, "O116–H263": 0.98, "Al143–O184": 2.02, "O149–Al177": 1.77, "O209–Al233": 2.1}, "broken_bonds_angstrom": {"As95–In101": 3.12, "In99–O184": 2.9, "Ga104–O116": 2.97, "Al130–O167": 2.75, "O149–Al241": 3.01, "O167–Al210": 2.31, "O176–Al252": 2.98}}, {"eV_higher": 0.63, "net_spin_moment_mu_B": 0, "new_bonds_angstrom": {"In101–O167": 2.37, "In103–Ga104": 2.66, "O115–H263": 0.97, "Al143–O184": 2.07, "O149–Al177": 1.79, "O209–Al233": 2.04}, "broken_bonds_angstrom": {"In99–O184": 2.78, "Al130–O167": 2.78, "O149–Al241": 3.03, "O165–Al213": 2.55, "O176–Al252": 3.05}}, {"eV_higher": 0.77, "net_spin_moment_mu_B": 0, "new_bonds_angstrom": {"In101–O167": 2.34, "In103–Ga104": 2.63, "O116–H263": 0.97, "Al143–O184": 2.06, "O149–Al177": 1.76, "O209–Al233": 2.06}, "broken_bonds_angstrom": {"In99–O184": 2.85, "In101–O235": 2.69, "Al130–O167": 2.79, "O149–Al241": 3.07, "O165–Al213": 2.57, "O167–Al210": 2.32, "O176–Al252": 3.0}}, {"eV_higher": 1.15, "net_spin_moment_mu_B": 0, "new_bonds_angstrom": {"In101–O167": 2.38, "In103–Ga104": 2.68, "Al143–O184": 2.15, "O149–Al177": 1.76, "O173–H263": 0.98, "O209–Al233": 2.09}, "broken_bonds_angstrom": {"In99–O184": 2.73, "In101–O235": 2.94, "Al130–O167": 2.84, "O149–Al241": 3.13, "O165–Al213": 2.57, "O167–Al210": 2.45, "O176–Al252": 3.06}}]}, "charge 0": {"r²SCAN": [{"eV_higher": 1.08, "net_spin_moment_mu_B": 1, "new_bonds_angstrom": {"Ga104–H263": 1.78, "Al177–H263": 1.8}}, {"eV_higher": 1.15, "net_spin_moment_mu_B": 1, "new_bonds_angstrom": {"In103–H263": 1.96, "Al177–H263": 1.66}}]}, "charge −1": {"r²SCAN": [{"eV_higher": 0.43, "net_spin_moment_mu_B": 0, "new_bonds_angstrom": {"In103–Ga104": 2.66, "In103–H263": 1.93, "Al143–O184": 2.03, "O149–Al177": 1.82, "Al170–H263": 1.91, "O209–Al233": 2.07}, "broken_bonds_angstrom": {"In99–O184": 2.86, "O149–Al241": 2.83}}, {"eV_higher": 0.67, "net_spin_moment_mu_B": 0, "new_bonds_angstrom": {"In103–Ga104": 2.68, "In103–H263": 2.07, "Al177–H263": 1.65}}, {"eV_higher": 0.72, "net_spin_moment_mu_B": 0, "new_bonds_angstrom": {"In103–Ga104": 2.59, "Ga104–H263": 1.63, "Al143–O184": 1.82, "Al177–O209": 2.03, "Al177–H263": 1.85}, "broken_bonds_angstrom": {"In99–O184": 3.11, "Ga104–O116": 3.09, "O112–Al143": 2.94}}, {"eV_higher": 1.3, "net_spin_moment_mu_B": 0, "new_bonds_angstrom": {"In103–Al177": 2.81, "O116–H263": 0.98}, "broken_bonds_angstrom": {"Ga104–O116": 2.51}}, {"eV_higher": 1.42, "net_spin_moment_mu_B": 0, "new_bonds_angstrom": {"In103–Al177": 2.75, "O235–H263": 0.97}, "broken_bonds_angstrom": {"In101–O235": 3.28}}, {"eV_higher": 1.66, "net_spin_moment_mu_B": 0, "new_bonds_angstrom": {"In103–Al177": 2.82, "O115–H263": 0.97}, "broken_bonds_angstrom": {"In103–O115": 2.63}}, {"eV_higher": 2.1, "net_spin_moment_mu_B": 0, "new_bonds_angstrom": {"In103–Al177": 2.74, "O173–H263": 0.98}, "broken_bonds_angstrom": {"In101–O235": 3.04}}]}}, "charges_tried_and_not_held_with_the_passivant": {"r²SCAN": {"+2": "a hole lay in the stack's own filled states, wholly or in part"}}, "run_times": ["r²SCAN relaxation in our DFT code, 90 runs (261 to 263 atoms): 176 to 4,405 s each on 16 vCPUs (AMD EPYC, AMD EPYC 9755, Intel Xeon, Intel Xeon 6975P-C, Intel Xeon Platinum 8259CL).", "search of the defect's forms with the learned potential PET-MAD, 6 runs (261 to 263 atoms): 321 to 593 s each on 16 vCPUs (AMD EPYC).", "r²SCAN single point with a search for lower states in our DFT code, 13 runs (261 to 263 atoms): 114 to 734 s each on 32 vCPUs (AMD EPYC, AMD EPYC 9755, Intel Xeon).", "r²SCAN rough single points on the proposed forms in our DFT code, 14 runs (261 to 263 atoms): 136 to 446 s each on 16 vCPUs (AMD EPYC, AMD EPYC 9755, Intel Xeon 6975P-C, Intel Xeon Platinum 8375C).", "relaxations with a learned potential, and not DFT, 21 runs (261 to 263 atoms): 5 to 23 s each on one shared H100.", "HSE06 relaxation in our DFT code, 17 runs (261 to 263 atoms): 307 to 1,384 s each on 32 vCPUs (AMD EPYC, AMD EPYC 9755, Intel Xeon).", "HSE06 single point with a search for lower states in our DFT code (262 atoms): 55 s on one H200.", "HSE06 single point with a search for lower states in our DFT code, 12 runs (261 to 263 atoms): 54 to 107 s each on one H100.", "HISS single point with a search for lower states in our DFT code, 10 runs (261 to 262 atoms): 68 to 122 s each on one H100.", "TASK single point with a search for lower states in our DFT code, 6 runs (261 to 262 atoms): 143 to 269 s each on 32 vCPUs (AMD EPYC, Intel Xeon).", "TASK single point with a search for lower states in our DFT code, 4 runs (262 atoms): 15 to 23 s each on one H100.", "r²SCAN relaxation in our DFT code (262 atoms): 36 s on one H100.", "r²SCAN displacements of hydrogen in our DFT code (262 atoms): 1,354 s on 16 vCPUs (Intel Xeon)."]}